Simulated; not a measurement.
{"formula": "Ba2CaAl2P4", "space_group": "C2/m", "property": "point defect", "of": {"defect": "La on Ba's site"}, "method": {"name": "HSE06 supercell at one k-point, with the atoms held where r²SCAN+rVV10 left them after a search in PBEsol, and corrected for its size", "program": "VASP 6.6.1, with our DFT code for the band gap and the permittivities, and pydefect 0.10.1 for the correction"}, "notes": ["Charges from +1 to −1 were calculated, in a supercell of 54 atoms whose images lie 10.7 Å apart. There, at one mean-value k-point, away from Γ, VASP relaxed eleven defect structures with PBEsol, and then, with r²SCAN+rVV10, the best at each charge that the defect held. A relaxation stops, often at its first step in the second functional, once it is predicted to gain under 4 meV more in the first or 8 meV in the second, and that gain is counted. One that runs out of steps may have up to 50 meV left. The size correction (after Kumagai and Oba) uses a static permittivity of 14.5 to 17.1 by axis.", "Only the nearest neighbours are listed, so longer bonds may be left out.", "A shallow level's depth isn't the hybrid's own, since the model takes its mass and permittivity from the study in r²SCAN."], "caution": "Some of these results are doubtful; see the notes after them.", "values": {"host_band_gap_eV": 1.01, "stable_charges": [1, 0], "transition_levels": [{"charges": "+1/0", "above_valence_band_eV": 1.0, "below_conduction_band_eV": 0.02, "kind": "shallow donor"}]}, "structure": {"cell": {"a": 15.568, "b": 4.015, "c": 7.581, "beta": 109.69}, "sites": [["Ba", "4i", 0.1233, 0, 0.5421], ["Ca", "2a", 0, 0, 0], ["Al", "4i", 0.329, 0, 0.0229], ["P", "4i", 0.2109, 0, 0.1747], ["P", "4i", 0.4723, 0, 0.2469]], "relaxed_in": "r²SCAN+rVV10", "starting_structure": "a calculated one from the Alexandria database"}, "ground_state": {"method": "r²SCAN+rVV10", "program": "our DFT code", "energy_above_hull_meV_per_atom": 6, "magnetic_order": "none"}, "notes_on_the_results": {"notes": ["VASP then ran HSE06 on two of the defect's structures and on the perfect cell, with the atoms held. Those are the states that were stable in r²SCAN or might become so, with any other spin that lay lowest in PBEsol but that neither of the two could hold, and the hybrid hasn't tested any other charge. The valence-band top is the perfect cell's highest level, moved by r²SCAN's step from its k-point to the true top, and the gap of 1.0 eV is HSE06's by our DFT code.", "As the Fermi level rises through the gap, the defect's charge goes from +1 to 0. (+1/0) is shallow: no deeper state of its electron was found, and a hydrogen-like model with a calculated band mass of 0.34 free-electron masses binds it by roughly 0.018 eV. No negative state was found to be stable in the gap.", "Counting from the valence-band top, the study from r²SCAN+rVV10's energies, in the same gap, has (+1/0) shallow, about 0.018 eV from the conduction-band bottom by a hydrogen-like model.", "At a charge of +1, it has 7 P at 2.92 to 3.61 Å, 1 Ba at 3.64 Å, 2 Al at 3.70 Å and 1 Ca at 3.85 Å, where Ba had 7 P at 3.23 to 3.49 Å, 1 Ba at 3.67 Å, 2 Al at 3.72 Å and 1 Ca at 3.91 Å, and lies 0.3 Å off the site.", "Where La has a partly filled d or f shell, its levels are less sure, since its structures and spins come from semilocal functionals, and a hybrid too can misplace such a shell. At a charge of −1 the extra electrons spread widely from each of the search's usual starting structures that settled in PBEsol, whose conduction band lies too low. So four distorted starting structures were relaxed again at a k-point where that band lies 0.05 eV higher. None gave a settled structure with those electrons localised in the gap. A DX centre isn't ruled out.", "The remaining notes are on the crystal's structure and ground state.", "At its size, the gap in r²SCAN+rVV10 is typically 20 to 40% too narrow, by our tests, and can be under half the real one."], "on_the_method": {"known_error": "Twenty donors' levels were 0.13 eV from measured ones on average, but the eight deeper than 0.1 eV were 0.3 off and the worst 1.2."}}, "run_times": {"this_property": ["Our DFT code, r²SCAN single point, 2 runs (9 atoms): 9 s (48 k-points) and 17 s (200 k-points) on 4 vCPUs (AMD EPYC).", "Our DFT code, r²SCAN single point with band energies (9 atoms, 108 k-points, bands at 179 k-points): 9 s on 16 vCPUs (AMD EPYC).", "Our DFT code, r²SCAN single point with band energies, 2 runs (9 atoms, 108 k-points): 12 s (bands at 37 k-points) and 20 s (bands at 32 k-points) on 4 vCPUs (AMD EPYC).", "Our DFT code, HSE06 single point with band energies (9 atoms, 80 k-points, bands at 3 k-points): 2.0 min on 16 vCPUs (AMD EPYC).", "Our DFT code, r²SCAN single point with band energies (9 atoms, 96 k-points, bands at 4 k-points): 12 s on 4 vCPUs (AMD EPYC).", "Our DFT code, r²SCAN DFPT Γ-point phonons, permittivity and Born charges with their ground state (9 atoms, 200 k-points, 945-point k-mesh for the density and further k-points of its own for the field's response): 1.7 min on 16 vCPUs (AMD EPYC).", "pydefect, finite-size charge corrections, 17 runs: 2 s each on 4 vCPUs (Intel Xeon), summing to 34 s.", "Its runs, timed or not, include those on the perfect crystal, and the semilocal search for the defect's structures."]}}